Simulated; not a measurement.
{"formula": "LaCuSe2", "space_group": "P2_1/c", "property": "Bader charges", "method": {"name": "r²SCAN, with Bader's analysis of the density", "program": "our DFT code", "known_error": "In our tests on over 100 crystals, our DFT code's and VASP's mean charges of an element differed by 0.01 e in the median, and by about 0.3 e at most, in perchlorates, where our DFT code's match a calculation with all the electrons."}, "notes": ["Sites are numbered by element in the order of the structure's list, and are given only where an element's atoms differ by 0.05 e or more.", "A Bader charge is not an oxidation state: in a salt it's usually smaller, and in an alloy it also counts how the atoms share the space.", "Our own script averages the atoms' charges, and gives any maximum of the density on a bond between two like atoms of a non-metal or metalloid to those atoms.", "The remaining notes are on the crystal's structure and ground state.", "r²SCAN puts Cu's and Ag's filled d levels too high, so such a compound's gap is typically 0.6 to 1.1 eV too narrow, and can close."], "structure": {"cell": {"a": 6.853, "b": 7.596, "c": 7.24, "beta": 97.26}, "sites": [["La", "4e", 0.191, 0.0503, 0.2999], ["Cu", "4e", 0.4314, 0.6571, 0.452], ["Se", "4e", 0.0901, 0.7249, 0.4985], ["Se", "4e", 0.4088, 0.1144, 0.7229]], "relaxed_in": "r²SCAN", "starting_structure": "a measured one from the Crystallography Open Database"}, "values": {"mean_charges_e": {"La": 1.83, "Cu": 0.34, "Se": -1.08}, "charges_of_unlike_sites_e": {"Se1": -1.15, "Se2": -1.02}, "mean_basin_volumes_Å3": {"La": 21.4, "Cu": 14.4, "Se": 28.9}}, "ground_state": {"method": "r²SCAN", "program": "our DFT code", "energy_above_hull_meV_per_atom": 0, "magnetic_order": "none"}, "run_times": {"this_property": ["Our DFT code, r²SCAN single point with Bader charges (16 atoms, 108 k-points): 27 s on 16 vCPUs (Intel Xeon)."]}}